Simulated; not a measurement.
{"fragment": "AlH3(N(CH3)3)", "formula": "AlC3H12N", "covered_by": "Al*, 12 in the cell, or 11.9 a nm²", "face": "Rh(111)", "about": "Part of a network of reactions for the thermal atomic layer deposition of Rh on itself. The slab was cut from the crystal at rev-vdW-DF2's lattice (a = 3.811 Å), and is 6.6 Å thick, with its lowest 50% of atoms held. In rev-vdW-DF2's tests of this slab with Cl, CO and an adatom, a finer k-mesh than the energies' moved an energy of adsorption by up to 0.01 eV (0.6%), a wider cell (where the site was the same) by 0.04 eV (2.1%), and more held layers by 0.06 eV (3.0%), where the percentages are of those energies' mean size. The clean slab has no moment in rev-vdW-DF2, but r²SCAN+rVV10 has a magnetic state that is 3 meV an atom lower, which isn't used.", "method": "Plane-wave PAW DFT in our DFT code. rev-vdW-DF2 made the structures and vibrations, from starts that learned potentials proposed, and r²SCAN+rVV10, optB88-vdW and RPBE are single points on those structures. optB88-vdW is close kin to rev-vdW-DF2, so their agreement shows little. RPBE has no dispersion, so it binds large fragments too weakly, to the slab and to each other. A star marks what is adsorbed. Energies are electronic, with no zero-point energy unless they say so. PET-MAD ran with D3 dispersion. The slab is Rh64, with its lowest 32 atoms held, in a cell of 1.01 nm² by 27.5 Å, with a dipole correction. Its k-mesh is 2×2 shifted for structures and 3×3 shifted for energies, which are extrapolated from a Gaussian smearing of 0.2 eV. Each energy had a search for lower electronic states. rev-vdW-DF2's also tested for a magnet, and the other methods have spin only where it found one. In a bond or a structure the slab's atoms are marked (s) and the layer's (l), and z is from the slab's highest atom under the layer alone. Atoms count as bonded within 1.22 times the sum of their covalent radii plus 0.1 Å, and hollows of different stacking aren't told apart. Wavenumbers are with the slab held still, so by the reduced mass the stretch of a bond to one of its atoms is too low, by up to about half where that atom is much the lighter. The layer is held still too, so the stretch of a heavy atom's bond to one of its light atoms can be several times too low. The layer serves as the surface. Its atoms stay near their places in the lowest arrangement found in which all touch the slab, and none of the slab's moves by over about 1.8 Å. Each energy is taken against that layer alone. Whatever the equation names is added to the whole layer. Whether such a layer would form, or last at a process's temperature, isn't tested here.", "the_layer_alone_in_rev-vdW-DF2": {"copies_by_their_bonds": {"Al to 3 Rh": 12}, "contacts_of_bonding_length_between_copies": {"Al–Al": 27}}, "known_errors": ["Against 9 binding energies of H, O and small molecules on Ru, Rh and Ir, derived from measurements, the mean absolute error was 0.33 eV (29% of the mean size) in rev-vdW-DF2, 0.49 (43%) in r²SCAN+rVV10, 0.33 (29%) in optB88-vdW and 0.29 (25%) in RPBE. In rev-vdW-DF2, all of them were too strong. RPBE's error is mostly that of NH₃ and two alkanes, which it binds too weakly or not at all. In rev-vdW-DF2, 7 differences between them of over 0.2 eV (0.61 on average) were 25% off, and 100% had the right sign. So rev-vdW-DF2 missed our pass mark (0.2 eV and 25%, with differences under 50% off and 85% right in sign). Trends between faces are barely tested. No measured case had a halogen, a precursor or a large ligand, or was on Mo or a compound.", "In all 26 whole reactions that were checked against tabulated enthalpies (of metal halides, carbonyls and RuO₄), all four methods put the way from the gaseous precursor to the film too far uphill, by a mean 1.6 to 1.9 eV a molecule (47% to 57% of the mean size). Their spread doesn't show this error, and how it's shared among the steps is unknown.", "That check is of clean faces. Among spectators only two values were checked, water's binding among O on Ru and CO's barrier to burning among O on Rh (with 0.44 of a layer, against the measured 0.5), and the mean absolute error was 0.18 eV (20% of the mean size) in rev-vdW-DF2, 0.33 (37%) in r²SCAN+rVV10, 0.18 (21%) in optB88-vdW and 0.27 (30%) in RPBE. These are too few for a pass.", "A lower arrangement may exist. A fragment that is no step's reactant has seldom had such a start.", "Of 161 random states and tops on covered faces, a search twice as long from another seed found one lower by over 0.1 eV for 29 (18%), by 1.12 eV at most, and only a higher one for 25. It found one for 1 of the 2 that had none.", "In 14 random cases with no spin in the narrower cells, VASP's r²SCAN+rVV10 gave the saddles' heights over their two ends within 0.008 eV of this program's on average (1.0% of their mean size), and 0.04 eV at worst."], "search": "The learned potential PET-MAD relaxed 112 starts, and then 96 changes to the lowest. The starts brought the free molecule down onto the layer, and as that could bond its centre to the surface, 72 more were docked. Another learned potential relaxed the lowest again, with more starts. DFT relaxed 5 of the proposed structures.", "reaction": "AlH3(N(CH3)3)(g) → AlH3(N(CH3)3)*", "its_energy_eV": {"covered": {"rev-vdW-DF2": -1.72, "r²SCAN+rVV10": -2.11, "optB88-vdW": -1.66, "RPBE": -0.89, "range": "1.22 eV, 76% of their mean size (0.45 eV without RPBE)", "signs": "agree"}, "clean": {"rev-vdW-DF2": -4.02, "r²SCAN+rVV10": -4.65, "optB88-vdW": -3.84, "RPBE": -2.84}}, "rise_from_the_clean_face_eV": {"rev-vdW-DF2": 2.3, "r²SCAN+rVV10": 2.54, "optB88-vdW": 2.18, "RPBE": 1.94, "range": "0.60 eV, 27% of their mean size (0.36 eV without RPBE)", "signs": "agree"}, "in_rev-vdW-DF2": {"bonded": "Al to 4 Al and 1 Rh; H to 1 Al (×3)", "bonded_on_the_clean_face": "Al to 3 Rh; H to 1 Rh (×3)", "bonds_to_the_slab_Å": {"Al1–Rh(s)": [2.45], "Al1–Al(l)": [2.81, 2.91, 2.91, 3.05], "H15–Al(l)": [1.69], "H16–Al(l)": [1.68], "H17–Al(l)": [1.7]}, "own_bonds_Å": {"Al1–N6": 2.13, "C2–N6": 1.49, "N6–C7": 1.49, "N6–C11": 1.49, "Al1–H15": 1.93, "Al1–H16": 1.86, "Al1–H17": 1.93}, "bader_charge_e": -0.67, "bader_charges_e": {"Al1": 1.83, "C2": 0.27, "N6": -1.11, "C7": 0.27, "C11": 0.28}, "work_function_eV": {"the_layer_alone": 4.6, "with_it": 3.06}, "wavenumbers_cm-1": "55 68 69 135 163 167 243 247 259 307 316 336 415 415 435 490 547 624 706 795 867 937 972 974 1032 1081 1081 1209 1220 1222 1385 1387 1419 1426 1429 1430 1435 1446 1450 1461 1462 1557 2921 2923 2928 3004 3006 3013 3039 3043 3047", "structure_Å": "Al1 0.00 0.00 2.95; C2 -1.63 -0.50 5.44; H3 -1.79 -0.38 6.52; H4 -2.48 -0.09 4.89; H5 -1.53 -1.57 5.20; N6 -0.39 0.22 5.03; C7 -0.54 1.65 5.41; H8 -0.70 1.73 6.50; H9 0.36 2.21 5.12; H10 -1.40 2.08 4.87; C11 0.77 -0.35 5.77; H12 1.68 0.19 5.49; H13 0.60 -0.24 6.86; H14 0.88 -1.41 5.52; H15 -0.44 -1.84 3.33; H16 1.59 -0.90 3.30; H17 1.36 1.32 3.33; Rh(s) -0.36 0.22 0.54; Al(l) 2.08 1.71 1.84; Al(l) -2.49 1.44 1.92; Al(l) 2.21 -1.27 1.79; Al(l) -0.43 -2.65 1.84"}, "doubts": ["Some of these results are doubtful; see the notes after them."], "notes_on_the_results": {"doubts": ["On PET-MAD 73 of 112 starts of AlH3(N(CH3)3)* on the clean face broke up, so it may split as it lands. Its state is only the lowest that stayed whole."]}, "run_times": ["a search for a fragment's layers with the learned potential PET-MAD (84 atoms): 578 s on 16 vCPUs (AMD EPYC).", "anneals by molecular dynamics, and relaxations with a learned potential, and not DFT (76 atoms): 73 s on one shared H100.", "relaxations with a learned potential, and not DFT, 2 runs (76 to 93 atoms): 1 to 14 s each on one shared H100.", "rev-vdW-DF2 relaxation of a slab in our DFT code, 10 runs (76 to 93 atoms): 26 to 625 s each on 16 vCPUs (AMD EPYC, Intel Xeon).", "rev-vdW-DF2 single point on a slab in our DFT code, with a search for lower electronic states, 4 runs (76 to 93 atoms): 50 to 315 s each on 16 vCPUs (AMD EPYC, Intel Xeon).", "a search for a fragment's poses with the learned potential PET-MAD (93 atoms): 1,274 s on 16 vCPUs (Intel Xeon).", "r²SCAN+rVV10 single point on a slab in our DFT code, with a search for lower electronic states, 2 runs (76 to 93 atoms): 233 to 326 s each on 16 vCPUs (AMD EPYC, Intel Xeon).", "optB88-vdW single point on a slab in our DFT code, with a search for lower electronic states, 2 runs (76 to 93 atoms): 51 to 53 s each on 16 vCPUs (AMD EPYC).", "RPBE single point on a slab in our DFT code, with a search for lower electronic states, 2 runs (76 to 93 atoms): 41 to 82 s each on 16 vCPUs (AMD EPYC, Intel Xeon).", "rev-vdW-DF2 force constants of an adsorbate by finite differences in our DFT code, 3 runs (93 atoms): 480 to 1,216 s each on 16 vCPUs (AMD EPYC, Intel Xeon)."]}